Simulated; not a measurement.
{"formula": "NbZn3", "space_group": "Pm-3m", "property": "shifts of the vibrations at Γ with pressure", "method": {"name": "harmonic modes at Γ, from force constants by perturbation theory in r²SCAN, in cells with 2% less and more volume, with the shape and atoms relaxed", "program": "The DFT code, with our own scripts for the modes and their slopes", "known_error": "In our only test on a metal, Sb, the slope was nearly twice the measured one, while in 14 insulators without moments, half of 62 measured slopes, all under 10 cm⁻¹ per GPa, were met within 0.4."}, "notes": ["A Grüneisen parameter is −d ln ν/d ln V, and a slope is that times the frequency over the bulk modulus, both at zero pressure and 0 K.", "In our tests, two codes' Grüneisen parameters differed by up to 0.15 for lines above 170 cm⁻¹, and mostly by up to 0.4 for those from 90 to 150, and none under 90 was compared. For a line near 90 cm⁻¹ that pressure softens fast, they were −5.9 and −4.4.", "In our tests on 20 non-magnetic metals in r²SCAN, 1.5 times the k-points along each axis changed the highest line's Grüneisen parameter by 3% or less in 18, and by 10 and 14% in the other two.", "The k-points can move a metal's low modes far: in our tests a denser mesh raised one by half in one metal, and made a large imaginary one real in another."], "caution": "Some of these results are doubtful; see the notes after them.", "values": {"highest_mode_slope_cm-1_per_GPa": 3.4, "highest_mode_gruneisen_parameter": 1.88, "least_gruneisen_parameter_of_modes_from_50_cm-1": 1.4, "modes": [{"frequency_cm-1": 148, "symmetry": "T1u", "allowed_in": "infrared", "gruneisen_parameter": 1.4, "slope_cm-1_per_GPa": 1.5, "kinetic_energy_and_motion": "Zn 85%"}, {"frequency_cm-1": 162, "symmetry": "T2u", "allowed_in": "neither Raman nor infrared", "gruneisen_parameter": 1.9, "slope_cm-1_per_GPa": 2.3, "kinetic_energy_and_motion": "Zn 100%"}, {"frequency_cm-1": 249, "symmetry": "T1u", "allowed_in": "infrared", "gruneisen_parameter": 1.88, "slope_cm-1_per_GPa": 3.4, "kinetic_energy_and_motion": "Nb 53%, Zn 47%"}], "bulk_modulus_GPa": 136}, "structure": {"cell": {"a": 3.901}, "sites": [["Nb", "1a", 0, 0, 0], ["Zn", "3c", 0, 0.5, 0.5]], "relaxed_in": "r²SCAN", "starting_structure": "a measured one from the Crystallography Open Database"}, "ground_state": {"method": "r²SCAN", "program": "dft", "energy_above_hull_meV_per_atom": 0, "magnetic_order": "none"}, "notes_on_the_results": {"notes": ["If it's really a metal, free electrons largely hide the infrared lines.", "A separate calculation of its harmonic spectrum, by frozen waves, found no imaginary mode at its own wavevectors."]}, "run_times": {"this_property": ["r²SCAN relaxation in a fixed cell, 3 runs (4 atoms, 3,456 k-points, 1 step): 9 to 12 s each on 4 vCPUs (AMD EPYC), summing to 31 s.", "r²SCAN DFPT Γ-point phonons with their ground state, 3 runs (4 atoms, 3,456 k-points): 98 s to 2.0 min each on 16 vCPUs (AMD EPYC), summing to 5.3 min.", "Together these used 87 vCPU-minutes."]}}